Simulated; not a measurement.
{"formula": "FeSn2V3(PO4)6", "space_group": "P1", "property": "altermagnetism and spin splitting", "method": {"name": "r²SCAN+U (U = 2.5 eV on Fe and 1 eV on V)", "program": "dft", "known_error": "Its classing of a given order agreed with a second analysis for all 137 antiferromagnets in our tests, so it is as sure as the calculated order and structure."}, "notes": ["The values leave out spin–orbit coupling.", "The remaining notes are on the crystal's structure and ground state.", "In our tests on oxides, the gap in r²SCAN with a U missed measured ones by 0.5 eV on average, and was about as often too wide as too narrow.", "r²SCAN+U can choose the wrong magnetic order, or give one to a crystal that really has none.", "With a U, an order of the d orbitals can distort a crystal far more than it really does."], "caution": "The crystal's structure or ground state is in some doubt; see the notes after the results.", "values": {"is_altermagnet": false, "largest_spin_moment_within_a_sphere_μB": 3.96}, "structure": {"cell": {"a": 8.33, "b": 8.334, "c": 9.069, "alpha": 90.2, "beta": 117.15, "gamma": 119.87}, "sites": [["Fe", "1a", 0, 0, 0], ["Sn", "1a", 0.2653, 0.1308, 0.4091], ["Sn", "1a", 0.3366, 0.6699, 0.0248], ["V", "1a", 0.0205, 0.5119, 0.5404], ["V", "1a", 0.6141, 0.3041, 0.9201], ["V", "1a", 0.6256, 0.8187, 0.4313], ["P", "1a", 0.0986, 0.4122, 0.2281], ["P", "1a", 0.1069, 0.2003, 0.725], ["P", "1a", 0.528, 0.906, 0.729], ["P", "1a", 0.533, 0.1259, 0.2285], ["P", "1a", 0.811, 0.6877, 0.2231], ["P", "1a", 0.8127, 0.6199, 0.726], ["O", "1a", 0.0591, 0.1803, 0.8715], ["O", "1a", 0.0688, 0.2121, 0.2037], ["O", "1a", 0.1037, 0.4581, 0.3939], ["O", "1a", 0.1455, 0.3939, 0.6937], ["O", "1a", 0.2998, 0.7547, 0.6882], ["O", "1a", 0.3103, 0.2029, 0.779], ["O", "1a", 0.3211, 0.5682, 0.2525], ["O", "1a", 0.3345, 0.1282, 0.2005], ["O", "1a", 0.4835, 0.9217, 0.2423], ["O", "1a", 0.541, 0.9059, 0.568], ["O", "1a", 0.5573, 0.1484, 0.0734], ["O", "1a", 0.5786, 0.1089, 0.7939], ["O", "1a", 0.6619, 0.4582, 0.7693], ["O", "1a", 0.6619, 0.5105, 0.0639], ["O", "1a", 0.665, 0.7453, 0.2329], ["O", "1a", 0.6732, 0.652, 0.5667], ["O", "1a", 0.6908, 0.88, 0.8792], ["O", "1a", 0.7305, 0.2734, 0.4004], ["O", "1a", 0.922, 0.0349, 0.5541], ["O", "1a", 0.9288, 0.4168, 0.0673], ["O", "1a", 0.9298, 0.6578, 0.3933], ["O", "1a", 0.9313, 0.5513, 0.6797], ["O", "1a", 0.9851, 0.8598, 0.1987], ["O", "1a", 0.9942, 0.8028, 0.8824]], "relaxed_in": "r²SCAN+U (U = 2.5 eV on Fe and 1 eV on V)", "starting_structure": "a calculated one from the Materials Project"}, "ground_state": {"method": "r²SCAN+U", "program": "dft", "energy_above_hull_meV_per_atom": 58, "magnetic_order": "antiferromagnetic"}, "notes_on_the_results": {"notes": ["In the calculated order, spins are opposed in all of the Fe–V3 pairs at 4.38 Å and in none of the V1–V2 pairs at 4.78 Å. An element's sites are numbered as they come in the structure. The real crystal's pattern can be another.", "It isn't an altermagnet, since a translation takes one spin's atoms to the other's, which makes the two spins' bands the same at every k-point. None of the orders that were searched is one.", "The remaining notes are on the crystal's structure and ground state.", "The crystal's relaxation began in space group R3 with 36 atoms in the primitive cell, and didn't keep that symmetry."]}}